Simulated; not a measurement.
{"formula": "UAu2", "space_group": "P6/mmm", "property": "orbital make-up of the electronic states", "method": {"name": "r²SCAN, with Löwdin's projections of the states", "program": "our DFT code", "known_error": "In our tests on 61 crystals, our DFT code and VASP agreed within 0.05 eV on a centre and 1 point on a share nine times in ten, but another choice of orbitals often changes a share by 10 to 60% of itself, and typically moves a centre by 0.1 eV, or by 0.3 for an early metal's d and 0.7 for a metal's p."}, "notes": ["Our DFT code projects the states on free atoms' orbitals, made orthogonal by Löwdin's method, and our own script averages over energy, so counts and shares are approximate.", "A shell's centre is the mean energy of the middle 80% of its filled states, over all its element's atoms, and its marks are the means around their 10% and 90% points. Its count includes its share of the bonds, so a formally empty shell has one too.", "Energies are from the Fermi level, and states are counted down to −12 eV, or −17 for U 6d. A shell may have gaps between its marks, so its centre is a mean and needn't be a level. Weight in a distant band can pull a mark far out, and the centre too.", "In reality the 5f states of U are much changed by spin–orbit coupling and by correlation, which are left out, so their figures are only a rough guide.", "Densities of states are of both spins, and are converged to about 5%, except beside narrow peaks and in dips. Those at the Fermi level are averaged over about 0.1 eV, so beside a steep edge they take in its tail.", "The rest of the states lies in shells that aren't named, such as most elements' outer s, or in no orbital, as between the atoms. Most metals' empty p shells aren't projected on, so their neighbours' counts and shares take in part of that weight.", "The d shell of U is wide enough to take in part of the neighbours' states, so its weight in the filled states and at the Fermi level can be too high.", "These states are calculated without spin–orbit coupling, which would split Au 5d.", "The remaining notes are on the crystal's structure and ground state.", "A measured crystal that otherwise matches it is reported with a distortion to a lower symmetry, which the calculated one lacks.", "A partly filled 5f shell has several states in r²SCAN, and a calculation can end in one that is up to 0.1 eV per atom above the lowest, with another gap and another ranking of the magnetic orders. In our tests, r²SCAN's volumes for metals with moments on uranium ran from 4% too small to 7% too large.", "DFT can miss strong correlation in the 5f bands of uranium, so the real states at the Fermi level may be quite different.", "r²SCAN can give a metal moments that are too large, or that the real one lacks, and can choose the wrong order."], "caution": "The crystal's structure or ground state is in some doubt; see the notes after the results.", "values": {"filled_shells": {"U 6d": {"electrons_per_atom": 2.9, "centre_eV": -2.9, "lower_mark_eV": -6.4, "upper_mark_eV": -0.4}, "U 5f": {"electrons_per_atom": 2.9, "centre_eV": -0.84, "lower_mark_eV": -2.9, "upper_mark_eV": -0.3}, "Au 5d": {"electrons_per_atom": 9.5, "centre_eV": -4.85, "lower_mark_eV": -6.2, "upper_mark_eV": -3.2}}, "states_at_the_fermi_level_per_eV_per_atom": 0.39, "mean_states_per_eV_per_atom_in_ranges_from_the_fermi_level": {"−1.5 to 0 eV": 0.98, "−0.3 to 0 eV": 0.61, "0 to 0.3 eV": 0.82, "0 to 1.5 eV": 1.47}, "shares_at_the_fermi_level_percent": {"U 5f": 58, "U 6d": 19, "Au 5d": 6, "the rest": 17}, "states_at_the_fermi_level_per_eV_per_atom_of_its_element": {"U 6d": 0.22, "U 5f": 0.68, "Au 5d": 0.033}}, "structure": {"cell": {"a": 4.794, "c": 3.152}, "sites": [["U", "1a", 0, 0, 0], ["Au", "2d", "1/3", "2/3", 0.5]], "relaxed_in": "r²SCAN", "starting_structure": "a calculated one from the Materials Project"}, "ground_state": {"method": "r²SCAN", "program": "our DFT code", "energy_above_hull_meV_per_atom": 0, "magnetic_order": "antiferromagnetic"}, "notes_on_the_results": {"notes": ["Within 1.5 eV of the Fermi level the density of states, per eV and atom and averaged over about 0.1 eV, is highest (2.28) at +0.40 eV. It stays above half of that from +0.23 to +0.72 eV. Within 1.5 eV of the Fermi level it is lowest (0.38) at −0.05 eV.", "The remaining notes are on the crystal's structure and ground state.", "The ground state's moments on uranium are the spins alone, without the orbital moments that spin–orbit coupling brings. The real moments on uranium, and their order, may be quite different, and in many such metals they vanish.", "In its magnetic order, a distortion strains the crystal by up to 0.3%, which is averaged out in the structure that is given."]}, "run_times": {"this_property": ["Our DFT code, r²SCAN single point with density of states (6 atoms, 440 k-points, 2,352-point k-mesh for the density of states, spin-polarised): 31 s on 16 vCPUs (AMD EPYC)."]}}